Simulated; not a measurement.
{"material": "amorphous In₅₂Zn₄₈ oxide", "family": "amorphous oxide semiconductors", "design": {"base": "Zn", "second": "In", "second_percent": 52, "third": null, "third_percent": 0, "fourth": null, "fourth_percent": 0}, "nominal_atomic_percent": {"In": 23.01, "O": 55.75, "Zn": 21.24}, "method": "One cell of this glass, which learned potentials quenched from the melt and DFT then relaxed. One cell's values scatter about the glass's. Springs kept the hot anions from pairing. So fast a quench leaves more disorder than a real glass has, and the composition may really crystallise or unmix. VASP then calculated the cells in r²SCAN+rVV10 at one k-point, without spin. A learned potential proposes how the ions follow a strain or a field, and directions in which it slides are pinned. That can leave one cell's modulus a fifth too high. The moduli are Voigt's averages, an upper bound. Neighbours are counted within 1.32 times the cation's usual distance to its three nearest anions, and their means are over the cations. The mean bond length averages each kind of bond's median. The formation energy is from the elements' crystals and molecules, with no correction. The electrons' responses are plain r²SCAN's. The spectrum is of independent electrons on a finer mesh, with the empty bands raised by HSE06's shift. Tauc's line is fitted where α is 30,000 to 200,000 per cm, and no gap is given where it ends well below the cells' lowest transitions. The index is at 633 nm, from ε∞ in a finite field, with that spectrum's dispersion.", "check_against_measurements": {"summary": "Against measurements on dense films and bulk glasses of oxides and oxynitrides, this method's mean error, and its root-mean-square error in a change, were: density 1% low and 5% (45 cases); Young's modulus 18% low and 21% (29 cases); index 1% high and 3% (34 cases); dielectric constant κ 3% low and 37% (76 cases); Tauc gap 13% low and 23% (31 cases, and 1 with no value). Over amorphous materials of all sorts, they were 1% high and 2% for 50 bond lengths, and 1% high and 13% for 53 coordination numbers. No formation energy or thermal conductivity was compared.", "properties": {"density": {"bar": "met", "least_change_taken_as_resolved": "12%"}, "Young's modulus": {"bar": "missed, with an error in a change of 21% (23% among films), against a bar of 11% and 64% for predicting no change", "least_change_taken_as_resolved": "26%"}, "refractive index": {"bar": "missed, with an error in a change of 4.1% among films, against a bar of 3.5% and 19% for predicting no change", "least_change_taken_as_resolved": "7%"}, "dielectric constant κ": {"bar": "missed, with an error in a change of 37% (45% among films), against a bar of 15% and 90% for predicting no change", "least_change_taken_as_resolved": "57%"}, "mean bond length": {"bar": "missed, with an error in a change of 2.7% among films, against a bar of 2% and 22% for predicting no change", "least_change_taken_as_resolved": "4%"}, "mean coordination number": {"bar": "missed, with an error in a change of 13% (15% among films), against a bar of 10% and 69% for predicting no change", "least_change_taken_as_resolved": "17%"}}}, "atoms_in_the_cell": {"In": 22, "O": 54, "Zn": 21}, "density_g_per_cm3": 6.317, "youngs_modulus_gpa": 101.914, "mean_coordination": 5.023, "mean_bond_length_angstrom": 2.094, "formation_energy_ev_per_atom": -1.662, "bulk_modulus_gpa": 108.727, "shear_modulus_gpa": 37.921, "failures": [], "structure_from_the_learned_potential": {"cubic_cell_side_angstrom": 10.792, "positions_angstrom": {"In": [[5.837, 5.792, 3.143], [1.042, 3.697, 7.381], [6.289, 8.032, 0.822], [6.013, 0.96, 8.02], [2.441, 0.942, 7.936], [3.001, 8.498, 1.126], [8.948, 9.367, 4.942], [6.43, 3.73, 10.594], [9.185, 6.054, 2.719], [1.266, 1.241, 4.791], [4.617, 0.319, 0.323], [4.086, 6.034, 6.072], [2.586, 5.973, 3.155], [4.197, 2.762, 5.173], [1.477, 6.972, 8.478], [8.118, 9.147, 8.181], [9.492, 1.436, 7.733], [7.87, 0.459, 0.33], [4.394, 8.927, 8.514], [0.272, 6.433, 5.271], [10.776, 8.858, 2.274], [9.162, 3.429, 5.182]], "O": [[4.865, 4.178, 6.62], [8.099, 5.042, 4.253], [10.134, 3.171, 8.719], [6.15, 1.709, 0.45], [1.417, 9.913, 0.893], [8.714, 2.206, 1.174], [3.836, 10.262, 2.21], [2.779, 2.452, 3.686], [7.53, 5.406, 7.512], [2.428, 2.947, 8.963], [0.398, 7.852, 6.748], [5.041, 5.188, 9.791], [0.658, 1.646, 2.743], [2.91, 4.505, 1.582], [2.415, 8.806, 8.04], [10.115, 7.055, 1.142], [5.923, 4.072, 1.879], [8.226, 4.688, 10.254], [7.88, 2.386, 6.583], [4.13, 4.918, 4.13], [2.453, 2.385, 6.393], [1.853, 10.542, 6.11], [10.654, 2.212, 6.011], [5.305, 1.27, 6.115], [7.34, 6.817, 2.117], [10.402, 10.306, 3.815], [4.539, 6.965, 1.763], [4.157, 0.299, 8.953], [9.563, 10.291, 1.09], [0.467, 5.133, 3.519], [7.342, 7.709, 9.756], [6.128, 9.662, 7.524], [7.911, 0.446, 9.016], [9.318, 10.359, 6.776], [0.521, 0.458, 8.7], [0.469, 3.952, 0.741], [9.834, 7.624, 3.976], [3.232, 1.839, 0.844], [6.51, 10.02, 1.372], [4.952, 7.168, 7.603], [10.259, 4.889, 6.414], [5.788, 2.872, 8.762], [1.75, 7.738, 2.567], [8.058, 8.023, 6.333], [10.589, 6.03, 9.306], [8.386, 1.962, 3.858], [2.44, 6.998, 5.116], [5.545, 1.795, 3.431], [9.938, 8.862, 9.24], [6.901, 10.026, 4.498], [2.423, 5.35, 7.516], [2.281, 6.857, 10.522], [5.808, 6.933, 4.97], [4.598, 8.93, 10.57]], "Zn": [[2.18, 0.637, 1.994], [6.298, 6.33, 8.735], [1.183, 3.505, 2.606], [9.207, 4.945, 8.405], [4.014, 3.992, 8.441], [0.055, 10.239, 10.345], [9.647, 1.001, 2.593], [5.589, 10.598, 3.084], [6.187, 8.678, 5.787], [2.088, 3.158, 0.019], [0.22, 9.611, 7.573], [9.244, 7.233, 10.18], [7.118, 2.588, 2.451], [0.705, 5.84, 0.345], [4.2, 2.955, 2.248], [2.14, 8.696, 5.955], [3.808, 5.731, 0.324], [9.613, 3.388, 10.703], [6.648, 3.718, 7.224], [6.926, 1.206, 5.025], [7.569, 6.247, 5.759]]}}, "structure_relaxed_by_dft": {"cubic_cell_side_angstrom": 10.778, "positions_angstrom": {"In": [[5.834, 5.775, 3.152], [1.037, 3.69, 7.373], [6.278, 8.022, 0.827], [6.003, 0.95, 7.998], [2.45, 0.943, 7.899], [2.999, 8.495, 1.13], [8.973, 9.357, 4.958], [6.441, 3.724, 10.579], [9.17, 6.048, 2.716], [1.23, 1.218, 4.77], [4.603, 0.327, 0.315], [4.078, 6.004, 6.073], [2.589, 5.967, 3.151], [4.185, 2.73, 5.147], [1.482, 6.961, 8.473], [8.109, 9.123, 8.182], [9.477, 1.427, 7.728], [7.857, 0.466, 0.326], [4.381, 8.916, 8.502], [0.275, 6.422, 5.266], [10.766, 8.853, 2.272], [9.154, 3.424, 5.163]], "O": [[4.857, 4.145, 6.607], [8.063, 5.028, 4.24], [10.105, 3.169, 8.699], [6.135, 1.713, 0.458], [1.428, 9.918, 0.905], [8.687, 2.23, 1.14], [3.842, 10.253, 2.205], [2.787, 2.371, 3.644], [7.512, 5.401, 7.502], [2.431, 2.937, 8.93], [0.393, 7.843, 6.736], [5.032, 5.157, 9.786], [0.626, 1.668, 2.723], [2.887, 4.505, 1.584], [2.39, 8.81, 8.055], [10.103, 7.047, 1.142], [5.915, 4.079, 1.867], [8.209, 4.738, 10.242], [7.86, 2.366, 6.561], [4.117, 4.88, 4.126], [2.434, 2.399, 6.357], [1.902, 10.536, 6.088], [10.628, 2.198, 6.01], [5.265, 1.225, 6.106], [7.326, 6.805, 2.112], [10.448, 10.299, 3.844], [4.522, 6.954, 1.782], [4.149, 0.298, 8.942], [9.546, 10.284, 1.114], [0.44, 5.114, 3.519], [7.324, 7.705, 9.743], [6.12, 9.635, 7.519], [7.897, 0.444, 9.005], [9.319, 10.336, 6.791], [0.531, 0.477, 8.696], [0.467, 3.957, 0.716], [9.821, 7.618, 3.969], [3.229, 1.847, 0.821], [6.512, 10.008, 1.366], [4.9, 7.134, 7.627], [10.233, 4.878, 6.398], [5.806, 2.855, 8.756], [1.739, 7.72, 2.558], [8.059, 8.009, 6.331], [10.582, 6.017, 9.279], [8.388, 1.969, 3.838], [2.442, 6.983, 5.11], [5.552, 1.806, 3.441], [9.924, 8.85, 9.258], [6.929, 10.02, 4.486], [2.405, 5.343, 7.491], [2.286, 6.86, 10.507], [5.784, 6.919, 4.976], [4.598, 8.917, 10.556]], "Zn": [[2.194, 0.676, 2.027], [6.282, 6.318, 8.735], [1.167, 3.505, 2.58], [9.194, 4.948, 8.374], [4.025, 3.972, 8.433], [0.068, 10.247, 10.344], [9.622, 0.997, 2.583], [5.597, 10.595, 3.081], [6.19, 8.676, 5.765], [2.074, 3.15, 10.773], [0.238, 9.579, 7.617], [9.215, 7.191, 10.174], [7.111, 2.598, 2.442], [0.706, 5.844, 0.34], [4.196, 2.965, 2.23], [2.13, 8.683, 5.954], [3.806, 5.723, 0.325], [9.599, 3.409, 10.667], [6.644, 3.712, 7.211], [6.92, 1.209, 5.026], [7.562, 6.241, 5.753]]}}, "run_times": ["melt and quench on the learned potential PET-MAD-S 1.6, 6 runs (97 to 104 atoms): 8,099 to 9,887 s each on 4 vCPUs (AMD EPYC).", "r²SCAN+rVV10 relaxation in VASP, 6 runs (97 to 104 atoms): 740 to 19,221 s each on 16 vCPUs (AMD EPYC, Intel Xeon).", "r²SCAN response to a field in VASP, 4 runs (97 to 104 atoms): 2,569 to 4,604 s each on 16 vCPUs (AMD EPYC, Intel Xeon).", "r²SCAN+rVV10 force constants in VASP, 4 runs (97 to 104 atoms): 1,360 to 2,734 s each on 16 vCPUs (AMD EPYC, Intel Xeon).", "r²SCAN+rVV10 elastic constants in VASP, 5 runs (97 to 104 atoms): 2,463 to 2,932 s each on 16 vCPUs (AMD EPYC, Intel Xeon).", "HSE06 levels in VASP, 4 runs (97 to 104 atoms): 272 to 433 s each on 16 vCPUs (AMD EPYC, Intel Xeon).", "r²SCAN optical spectrum in VASP, 4 runs (97 to 104 atoms): 1,494 to 2,306 s each on 16 vCPUs (AMD EPYC).", "r²SCAN+rVV10 elastic constants in VASP, with no result: 2,871 s on 16 vCPUs (AMD EPYC)."]}